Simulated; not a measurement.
{"formula": "NiFe5O8", "space_group": "R-3m", "property": "surface energy and work function", "of": {"face": "(0 0 0 1)", "termination": "half a plane of Ni, with Fe at 0.61 Å beneath it as cut"}, "method": {"name": "r²SCAN on a slab", "program": "dft", "known_error": "In our r²SCAN tests on four faces of Fe and Ni, work functions were 0.25 to 1.0 eV too low, and Fe's mean surface energy matched measurement; other magnets' are untested."}, "notes": ["The slab was started in the crystal's magnetic order, and no other was tried at the face.", "The surface stress is rough: in our test on one face of a metal, it went from 0.8 to 1.9 N/m with the mesh and the thickness.", "The moments are sizes, for each element's outermost atoms, however deep those lie. Each is within a sphere whose radius is about 0.4 of its atom's shortest bond, so a change in that bond at the face changes the value by that alone.", "The cut leaves half of one plane on each side, and a face that ends in a whole plane can have very different values.", "The cut breaks 10.0 Ni–O (2.05 Å) and 6.7 Fe–O (1.88 Å) bonds per nm², for the two new faces together.", "In r²SCAN+U (U = 2.4 eV on Ni and 2.5 eV on Fe) the crystal has a gap of 0.44 eV. Here it's relaxed and cut without the U, which our slabs keep only for closed shells, or for magnets with a clear gap. The slab's d or f electrons may still have settled in other orbitals than the crystal's, which isn't checked directly.", "The slab's atoms weren't shaken in DFT, so any distortion that orders the orbitals at the face may have been missed. In our tests with a U on six faces whose ions have a choice of orbitals, shaking lowered two surface energies, by 12 and 23%.", "The slab is bare and stoichiometric. A learned potential (PET-OMat) chose its cut and starting positions, from which r²SCAN relaxed it, with its middle held. A reconstruction may have been missed, and no other thickness was tried.", "The remaining notes are on the crystal's structure and ground state.", "Without a U, r²SCAN can turn an insulating oxide or halide with moments into a metal.", "r²SCAN can give a metal moments that are too large, or that the real one lacks, and can choose the wrong order."], "caution": "Some of these results are doubtful; see the notes after them.", "values": {"surface_energy_J_per_m2": 1.49, "work_function_eV": 4.06, "tensile_surface_stress_averaged_over_directions_N_per_m": -2.4, "outer_atoms_move_out_from_slab_middle_A": {"Ni": -0.18}, "moment_within_spheres_of_topmost_atoms_μB": {"Ni": 1.39, "Fe": 2.97}, "their_moment_within_spheres_in_the_crystal_μB": {"Ni": 1.57, "Fe": 3.55}}, "structure": {"cell": {"a": 5.878, "c": 14.498}, "sites": [["Ni", "3a", 0, 0, 0], ["Fe", "6c", 0, 0, 0.3756], ["Fe", "9d", 0.5, 0, 0.5], ["O", "6c", 0, 0, 0.2462], ["O", "18h", 0.1599, 0.8401, 0.0864]], "relaxed_in": "r²SCAN", "starting_structure": "a calculated one from the Materials Project", "slab": {"atoms": 84, "thickness_A": 14.5, "surface_cell": {"a": 5.88, "b": 10.18, "gamma": 90.0}}}, "ground_state": {"method": "r²SCAN", "program": "dft", "energy_above_hull_meV_per_atom": 0, "magnetic_order": "ferrimagnetic"}, "notes_on_the_results": {"notes": ["Those differ slightly, which adds to the error of any difference between the runs, and can by itself fail a check.", "Another cut of this face gives 1.57 J/m², as the mean of its two sides.", "The remaining notes are on the crystal's structure and ground state.", "The ground state's Fermi level lies about 0.3 eV above a gap of about 0.7 eV, with 1 electron between them for every 14 atoms."]}, "run_times": {"this_property": ["The learned potential PET-OMat, first guess at the structure, which DFT may not use (14 atoms): 10 s on 4 vCPUs (AMD EPYC).", "The learned potential PET-OMat, screening and relaxations of candidate slabs, 4 runs: from 2.0 min (at most 96 atoms, 1 face) to 4.5 min (at most 96 atoms, 12 faces) on 16 vCPUs, summing to 12 min.", "r²SCAN relaxation in a fixed cell, 5 runs (spin-polarised, cell with vacuum): from 2.5 min (42 atoms, 49 k-points, 6 steps) to 24 min (84 atoms, 25 k-points, 17 steps) on 16 vCPUs (AMD EPYC), summing to 40 min.", "r²SCAN single point, 11 runs (spin-polarised): from 81 s (14 atoms, 1,400 k-points) to 9.2 min (28 atoms, 784 k-points) on 16 vCPUs (AMD EPYC), summing to 57 min.", "r²SCAN relaxation in a fixed cell (42 atoms, 49 k-points, spin-polarised, cell with vacuum, 6 steps): 10 min on 16 vCPUs (AMD EPYC).", "r²SCAN single point (42 atoms, 100 k-points, spin-polarised, cell with vacuum): 3.8 min on 16 vCPUs (AMD EPYC).", "Together these used 33 vCPU-hours.", "These runs were for 6 cuts of its faces together."]}}